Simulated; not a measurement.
{"formula": "SrFeRhO6", "space_group": "P312", "property": "effective masses", "method": {"name": "r²SCAN+U without spin–orbit coupling or phonons, as the bare bands' conductivity masses, averaged over each edge's carriers at 300 K", "program": "The DFT code and BoltzTraP2 26.3.1"}, "notes": ["A carrier's mass is the harmonic mean over directions.", "The distance to the next band is the least at one k-point, among the states within 0.1 eV of the edge.", "The moments are held in their order, which a real crystal may have lost at 300 K. Another order, even of nearly the same energy, can halve or double a heavy mass.", "Values are capped at 50 mₑ. A heavier mass is only rough, and the interpolation's noise can make it far too light.", "These masses can depend strongly on the U, and with the same U two codes differed by a quarter in one of our tests. Real carriers in such a crystal may hop as small polarons, which are left out.", "The remaining notes are on the crystal's structure and ground state.", "r²SCAN+U can choose the wrong magnetic order, or give one to a crystal that really has none."], "caution": "Some of these results are doubtful; see the notes after them.", "structure": {"cell": {"a": 5.058, "c": 5.317}, "sites": [["Sr", "1a", 0, 0, 0], ["Fe", "1d", "1/3", "2/3", 0.5], ["Rh", "1f", "2/3", "1/3", 0.5], ["O", "6l", 0.0121, 0.3897, 0.6983]], "relaxed_in": "r²SCAN+U (U = 2.5 eV on Fe)", "starting_structure": "a calculated one from the Alexandria database"}, "values": {"electron_mass_mₑ": 13, "electron_masses_by_direction_mₑ": {"in the ab plane": 8.5, "along c": "over 50"}, "electron_density_of_states_mass_mₑ": 13, "effective_density_of_conduction_states_at_300_K_per_cm3": 1.2e+21, "distance_to_the_next_conduction_band_of_its_spin_eV": 0.15, "hole_mass_mₑ": 12, "hole_masses_by_direction_mₑ": {"in the ab plane": 9.6, "along c": 29}, "hole_density_of_states_mass_mₑ": 11, "effective_density_of_valence_states_at_300_K_per_cm3": 9.2e+20, "distance_to_the_next_valence_band_of_its_spin_eV": 0.23}, "ground_state": {"method": "r²SCAN+U", "program": "dft", "energy_above_hull_meV_per_atom": 98, "magnetic_order": "antiferromagnetic"}, "notes_on_the_results": {"notes": ["Electrons: 8.51 mₑ in the ab plane and 1200 along c, with a harmonic mean of 12.7. Their density-of-states mass, with all bands and valleys, is 13.1 mₑ. At the edge's own wavevector, the next band of its spin lies 0.43 eV higher. Among the states within 0.1 eV of the edge, that vertical distance falls to about 0.15 eV.", "The gap of these bands, 0.41 eV, is well under HSE06's, 1.55, but HSE06 can overstate the gaps of such compounds, so either may be the nearer.", "The real crystal may be a metal, without these band edges.", "The magnetic cell is twice as large as the crystal's primitive cell. That folds the bands, so the next band can be the same one, brought from another wavevector.", "The remaining notes are on the crystal's structure and ground state.", "The crystal's relaxation began in space group C2 with 9 atoms in the primitive cell, and ended within 0.03 Å of the higher symmetry of space group P312.", "Against the structure on which the magnetic orders were first compared, the lowest one's relaxation strains the crystal by up to 1.6% and shifts atoms by up to 0.07 Å.", "The crystal has moments on Rh, which has no U, and in our tests on such compounds the gap in r²SCAN+U was typically a third of HSE06's.", "The ground state leaves out spin–orbit coupling, which is strong on Rh, and can change or remove the moments, and with them the order and any gap."], "on_the_method": {"known_error": "We have no test on magnets or on bands as narrow as its electrons' and holes', whose masses depend strongly on the functional and the U, and whose real carriers often hop as small polarons."}}, "run_times": {"this_property": ["r²SCAN+U single point with band energies, 5 runs (18 atoms, 256 k-points, spin-polarised): from 30 s (bands at 1 k-point) to 94 s (bands at 320 k-points) on 16 vCPUs (AMD EPYC), summing to 4.9 min.", "BoltzTraP2, band interpolation and Boltzmann transport (18 atoms, 10 bands, 180 irreducible k-points): 5 s on 4 vCPUs (AMD EPYC).", "Together these used 79 vCPU-minutes."]}}